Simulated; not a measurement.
{"formula": "MgPd3Ga", "space_group": "Cmcm", "property": "Bader charges", "method": {"name": "r²SCAN, with Bader's analysis of the density", "program": "our DFT code", "known_error": "In our tests on over 100 crystals, our DFT code's and VASP's mean charges of an element differed by 0.01 e in the median, and by about 0.3 e at most, in perchlorates, where our DFT code's match a calculation with all the electrons."}, "notes": ["Sites are numbered by element in the order of the structure's list, and are given only where an element's atoms differ by 0.05 e or more.", "A Bader charge is not an oxidation state: in a salt it's usually smaller, and in an alloy it also counts how the atoms share the space.", "Our own script averages the atoms' charges, and gives any maximum of the density on a bond between two like atoms of a non-metal or metalloid to those atoms.", "Electrons between the atoms, as in an electride, count as an atom's unless the density has a maximum there."], "values": {"mean_charges_e": {"Mg": 1.61, "Pd": -0.69, "Ga": 0.45}, "charges_of_unlike_sites_e": {"Pd1": -0.58, "Pd2": -0.9, "Pd3": -0.59}, "mean_basin_volumes_Å3": {"Mg": 5.1, "Pd": 18.7, "Ga": 12.9}}, "structure": {"cell": {"a": 4.318, "b": 15.887, "c": 4.323}, "sites": [["Mg", "4c", 0, 0.1499, 0.25], ["Pd", "4c", 0, 0.5576, 0.25], ["Pd", "4c", 0, 0.7503, 0.25], ["Pd", "4c", 0, 0.9416, 0.25], ["Ga", "4c", 0, 0.3537, 0.25]], "relaxed_in": "r²SCAN", "starting_structure": "a calculated one from the Alexandria database"}, "ground_state": {"method": "r²SCAN", "program": "our DFT code", "energy_above_hull_meV_per_atom": 54, "magnetic_order": "none"}, "run_times": {"this_property": ["Our DFT code, r²SCAN single point with Bader charges (10 atoms, 576 k-points): 34 s on 4 vCPUs (AMD EPYC)."]}}